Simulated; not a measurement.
{"formula": "Mg2Ir5SiB2", "space_group": "P4/mbm", "property": "orbital make-up of the electronic states", "method": {"name": "r²SCAN, with Löwdin's projections of the states", "program": "our DFT code", "known_error": "In our tests on 61 crystals, our DFT code and VASP agreed within 0.05 eV on a centre and 1 point on a share nine times in ten, but another choice of orbitals often changes a share by 10 to 60% of itself, and typically moves a centre by 0.1 eV, or by 0.3 for an early metal's d and 0.7 for a metal's p."}, "notes": ["Our DFT code projects the states on free atoms' orbitals, made orthogonal by Löwdin's method, and our own script averages over energy, so counts and shares are approximate.", "A shell's centre is the mean energy of the middle 80% of its filled states, over all its element's atoms, and its marks are the means around their 10% and 90% points. Its count includes its share of the bonds, so a formally empty shell has one too.", "Energies are from the Fermi level, and states are counted down to −12 eV, or −17 for Si 3p and B 2p. A shell may have gaps between its marks, so its centre is a mean and needn't be a level. Weight in a distant band can pull a mark far out, and the centre too.", "Densities of states are of both spins, and are converged to about 5%, except beside narrow peaks and in dips. Those at the Fermi level are averaged over about 0.1 eV, so beside a steep edge they take in its tail.", "The rest of the states lies in shells that aren't named, such as most elements' outer s, or in no orbital, as between the atoms. Most metals' empty p shells aren't projected on, so their neighbours' counts and shares take in part of that weight.", "These states are calculated without spin–orbit coupling, which would split Ir 5d."], "values": {"filled_shells": {"Ir 5d": {"electrons_per_atom": 8.1, "centre_eV": -3.7, "lower_mark_eV": -6.9, "upper_mark_eV": -1.4}, "Si 3p": {"electrons_per_atom": 2.9, "centre_eV": -5.42, "lower_mark_eV": -8.9, "upper_mark_eV": -1.9}, "B 2p": {"electrons_per_atom": 2.7, "centre_eV": -5.63, "lower_mark_eV": -8.3, "upper_mark_eV": -2.0}}, "states_at_the_fermi_level_per_eV_per_atom": 0.12, "mean_states_per_eV_per_atom_in_ranges_from_the_fermi_level": {"−1.5 to 0 eV": 0.4, "−0.3 to 0 eV": 0.14, "0 to 0.3 eV": 0.13, "0 to 1.5 eV": 0.29}, "shares_at_the_fermi_level_percent": {"Ir 5d": 55, "B 2p": 10, "Si 3p": 5, "the rest": 30}, "states_at_the_fermi_level_per_eV_per_atom_of_its_element": {"Ir 5d": 0.13, "Si 3p": 0.06, "B 2p": 0.06}}, "structure": {"cell": {"a": 9.336, "c": 2.893}, "sites": [["Mg", "4g", 0.1749, 0.6749, 0], ["Ir", "2c", 0, 0.5, 0.5], ["Ir", "8j", 0.0723, 0.2092, 0.5], ["Si", "2a", 0, 0, 0], ["B", "4g", 0.3741, 0.8741, 0]], "relaxed_in": "r²SCAN", "starting_structure": "a measured one from the Crystallography Open Database"}, "ground_state": {"method": "r²SCAN", "program": "our DFT code", "energy_above_hull_meV_per_atom": 0, "magnetic_order": "none"}, "notes_on_the_results": {"notes": ["Within 1.5 eV of the Fermi level the density of states, per eV and atom and averaged over about 0.1 eV, is highest (0.82) at the lower end of that range. Within 1.5 eV of the Fermi level it is lowest (0.12) at the Fermi level."]}, "run_times": {"this_property": ["Our DFT code, r²SCAN single point with density of states (20 atoms, 192 k-points, 1,127-point k-mesh for the density of states): 32 s on 16 vCPUs (AMD EPYC)."]}}